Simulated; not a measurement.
{"formula": "BaW2TeO9", "space_group": "P2_1", "property": "point defect", "of": {"defect": "O vacancy", "site": ["O", "2a", 0.2074, 0.6779, 0.0564]}, "method": {"name": "r²SCAN supercell at one k-point, searched from several starting structures in PBEsol, corrected for its size, and set against HSE06's band edges", "program": "VASP 6.6.1, with our DFT code for the band edges and the permittivity, and pydefect 0.10.1 for the correction", "known_error": "Seven anion vacancies' levels were 0.6 eV from measured ones on average; formation energies were 0.5 eV off for Schottky and Frenkel pairs, nearly all in halides, and a like calculation of neutral oxygen vacancies was 0.8 eV off."}, "notes": ["The remaining notes are on the crystal's structure and ground state.", "A real form can lie above another if it is made at high pressure or temperature. DFT can also misrank two forms, as r²SCAN puts rutile above anatase, and hcp Co above bcc.", "In a wide-gap oxide of Ti, V, Nb, Ta, Mo or W, the gap in r²SCAN is typically 0 to 15% below the measured edge of absorption, by our tests."], "caution": "Some of these results are doubtful; see the notes after them.", "values": {"host_band_gap_eV": 4.61, "stable_charges": [2, 0], "further_charges_may_be_stable": true, "transition_levels": [{"charges": "+2/0", "above_valence_band_eV": 3.28, "below_conduction_band_eV": 1.33}], "formation_energy_with_fermi_level_at_valence_band_top_eV": {"+2": -4.26, "0": 2.29}, "formation_energy_with_fermi_level_in_mid_gap_eV": 0.35, "growth_for_these_energies": {"favours_the_defect": "most", "chemical_potentials_from_elements_at_0_K_eV": {"O": -1.59}, "in_equilibrium_with": ["elemental Te", "solid TeO₂ from the Materials Project"]}, "opposite_growth": {"chemical_potentials_from_elements_at_0_K_eV": {"O": -1.1}, "in_equilibrium_with": ["O₂ gas at 1000 K and 1 bar"], "adds_to_formation_energy_eV": 0.49}}, "structure": {"cell": {"a": 5.518, "b": 7.471, "c": 8.914, "beta": 90.38}, "sites": [["Ba", "2a", 0.2339, 0, 0.4372], ["W", "2a", 0.2797, 0.5201, 0.2638], ["W", "2a", 0.2777, 0.6985, 0.8243], ["Te", "2a", 0.1231, 0.2588, 0.9134], ["O", "2a", 0.0117, 0.144, 0.7037], ["O", "2a", 0.0399, 0.4813, 0.8289], ["O", "2a", 0.0494, 0.3413, 0.1254], ["O", "2a", 0.2074, 0.6779, 0.0564], ["O", "2a", 0.2123, 0.7195, 0.6314], ["O", "2a", 0.2692, 0.3719, 0.416], ["O", "2a", 0.4668, 0.9047, 0.8562], ["O", "2a", 0.4826, 0.0463, 0.1712], ["O", "2a", 0.478, 0.6844, 0.3334]], "relaxed_in": "r²SCAN", "starting_structure": "a measured one from the Crystallography Open Database"}, "ground_state": {"method": "r²SCAN", "program": "our DFT code", "energy_above_hull_meV_per_atom": 8, "magnetic_order": "none"}, "notes_on_the_results": {"notes": ["Charges from +2 to −2 were calculated, in a supercell of 104 atoms whose images lie 11.6 Å apart. There, at one mean-value k-point, away from Γ, VASP relaxed 14 defect structures with PBEsol, and then, with r²SCAN, the best at each charge that the defect held. A relaxation stops, often at its first step in the second functional, once it is predicted to gain under 4 meV more in the first or 8 meV in the second, and that gain is counted. One that runs out of steps may have up to 50 meV left. The size correction (after Kumagai and Oba) uses a static permittivity of 13 to 23 by axis. Of three sites it is on the one that is lowest at a charge of +2, by 0.99 and 1.21 eV in PBEsol. Its other charges were started only there, and on another site its levels may differ. Of the nine sites that O has, only three were calculated.", "Aligned by the mean electrostatic potential, HSE06's valence-band top lies 0.60 eV below r²SCAN's, and its conduction-band bottom 0.42 eV above r²SCAN's, whose gap is 3.59 eV with the supercell's settings. These values leave out spin–orbit coupling, which narrows the ground state's gap by 0.08 eV. Unless it is said below, a deep level stays put while those edges move, so its depth changes by that edge's shift.", "The level (+2/0) takes more than one electron at once (negative U), and there the charge +1 lies 0.17 eV higher with its electron self-trapped (and its self-interaction taken out).", "At a charge of +2, one O atom nearby moves 2.3 Å, into the empty site (so that the vacancy is then on that atom's site), and then has 2 W at 1.82 to 2.08 Å. At a charge of 0, its nearest Te (at first 1.94 Å away) moves about 0.2 Å inwards, and its 2 nearest W (at first 2.11 to 2.23 Å away) move about 0.1 Å outwards. At a charge of −2, its nearest Te (at first 1.94 Å away) moves about 0.3 Å inwards, and its 2 nearest W (at first 2.11 to 2.23 Å away) move by up to 0.3 Å outwards.", "The following capture's numbers are only for information, and aren't settled, since one of its two states is never stable. At a charge of +1 the defect can capture a hole from the valence-band top, which frees 3.44 eV. The atoms then move, by 2.7 amu^½ Å in mass-weighted distance, and give 0.93 eV to phonons, so the emission peaks at 2.52 eV. Of that relaxation, 0.31 eV is the correction for the cell's size, mostly for the ions' polarisation beyond it. The motion and its forces are only those within the cell. By the forces that set off that motion, the phonons' mean energy is 85 meV, and so the Huang–Rhys factor is 11. That makes the band 0.66 eV wide at half its height in the cold, and 0.69 eV at 300 K. The two states' parabolas cross 1.7 eV up, which is the classical barrier to capture without light. Any error in HSE06's gap passes into these energies. This capture is at the level (+2/+1), 3.44 eV above the valence-band top and 1.17 eV below the conduction-band bottom. That isn't among the levels above, since the state at a charge of +1 misses being stable by 0.17 eV where it comes nearest. In that state the electron traps itself. 64% of its orbital is on one W, with 8% on one O nearby. The W's 5 bonds to O, of 1.77 to 2.04 Å, change by between −0.01 and +0.10 Å.", "At a charge of −2, but for the move of the conduction-band bottom to HSE06's, electrons are bound hardly more deeply than in the perfect crystal, if at all, and may lie on the host. So that charge isn't counted. A separate search, for the crystal's neutral vacancies, which our DFT code relaxed from a learned potential's guesses, found this defect lower, with a formation energy at the valence-band top of 1.60 eV at a charge of 0, though perhaps on another site. So a stable charge or a level may be missing or wrong here. Whether a charge more negative than 0 is stable isn't known, since that turns on an energy that this method can't give.", "These numbers aren't settled, and are only for information. With the Fermi level at the valence-band top, the formation energy came out at 6.34 eV at a charge of −1 and 10.20 eV at −2. Counted from the valence-band top, the runs put the level (0/−2) at 3.95 eV.", "With the Fermi level at the valence-band top, the formation energy is −0.82 eV at a charge of +1. By these runs that charge is never stable.", "O₂ is taken as no richer than at 1000 K and 1 bar, and all else is at 0 K. With the Fermi level less than 2.13 eV above the valence-band top its energy is below zero, so it would form until it had pushed the Fermi level back.", "At a charge of +2 the vacancy has moved from the site that is named to a neighbouring one, which may be of another kind. Only the nearest neighbours are listed, so longer bonds may be left out. In such a compound of W, HSE06's gap may be too wide as well as too narrow, and the levels' depths err with it. The edges' error also passes into the formation energies of charged states, and of those with a shallow or localised carrier.", "The remaining notes are on the crystal's structure and ground state.", "The crystal lies 8 meV per atom above another structure of this formula, in space group Pnma."]}, "run_times": {"this_property": ["Our DFT code, HSE06 single point with band energies (26 atoms, 16 k-points, bands at 5 k-points): 3.2 min on 16 vCPUs (AMD EPYC).", "Our DFT code, r²SCAN single point with band energies (26 atoms, 48 k-points, bands at 4 k-points): 15 s on 16 vCPUs (AMD EPYC).", "Our DFT code, r²SCAN DFPT Γ-point phonons, permittivity and Born charges with their ground state (26 atoms, 24 k-points, further k-points of its own for the field's response): 88 s on 16 vCPUs (AMD EPYC).", "pydefect, finite-size charge corrections, 19 runs: 2 to 4 s each on 4 vCPUs, summing to 46 s.", "Its runs, timed or not, include those on the perfect crystal, and any on an element, but not those behind its hull of competing phases."]}}